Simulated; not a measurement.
{"formula": "HfO2", "space_group": "Pca2_1", "property": "point defect", "of": {"defect": "Mg on Hf's site"}, "method": {"name": "r²SCAN supercell at one k-point, searched from several starting structures in PBEsol, corrected for its size, and set against HSE06's band edges, with the energies of the states that are stable or nearly so from a larger supercell of 192 atoms", "program": "VASP 6.6.1, with our DFT code for the band edges and the permittivity, and pydefect 0.10.1 for the correction", "known_error": "This sort of defect wasn't checked systematically, but donors' levels deeper than 0.1 eV were 0.4 eV from measured ones on average, and anion vacancies' 0.6 eV; formation energies were 0.5 eV off for Schottky and Frenkel pairs, nearly all in halides, and a like calculation of neutral oxygen vacancies was 0.8 eV off; those tests had no larger supercell."}, "notes": ["Charges from +2 to −2 were calculated, in a supercell of 96 atoms whose images lie 10.5 Å apart. There, at one mean-value k-point, away from Γ, VASP relaxed 49 defect structures with PBEsol, and then, with r²SCAN, the best at each charge that the defect held. A relaxation stops, often at its first step in the second functional, once it is predicted to gain under 4 meV more in the first or 8 meV in the second, and that gain is counted. One that runs out of steps may have up to 50 meV left. The size correction (after Kumagai and Oba) uses a static permittivity of 19 to 24 by axis.", "This Mg has no valence electron left to give once the defect's charge is −2, so at 0 the further holes are on the host's atoms, some of which may have formed a new bond. Only the nearest neighbours are listed, so longer bonds may be left out. HSE06 often makes so wide a gap too narrow, by a few tenths of an eV or, in the widest, by over 2 eV, so levels may lie further from one edge or both than is given, and one just inside the true gap may be missed. The edges' error also passes into the formation energies of charged states, and of those with a shallow or localised carrier.", "The remaining notes are on the crystal's structure and ground state.", "The gap in r²SCAN is typically 20 to 30% too narrow, by our tests."], "caution": "Some of these results are doubtful; see the notes after them.", "values": {"host_band_gap_eV": 6.08, "stable_charges": null, "transition_levels": [{"charges": "0/-2", "above_valence_band_eV": 1.21, "below_conduction_band_eV": 4.88}], "formation_energy_with_fermi_level_at_valence_band_top_eV": {"0": 3.27, "-1": 4.58, "-2": 5.69}, "formation_energy_with_fermi_level_in_mid_gap_eV": -0.39, "growth_for_these_energies": {"favours_the_defect": "most", "chemical_potentials_from_elements_at_0_K_eV": {"Mg": -4.85, "Hf": -9.14}, "in_equilibrium_with": ["O₂ gas at 1000 K and 1 bar", "solid MgO from the Materials Project"]}, "capture_of_a_carrier": {"charge_before": 0, "captures": "electron", "zero_phonon_line_eV": 4.78, "relaxation_energy_eV": 3.93, "mean_phonon_energy_meV": 68, "huang_rhys_factor": 58.2, "classical_barrier_to_nonradiative_capture_eV": 0.05, "emission_peak_if_radiative_eV": null, "emission_width_at_300_K_eV": null}}, "structure": {"cell": {"a": 5.247, "b": 5.031, "c": 5.06}, "sites": [["Hf", "4a", 0.0325, 0.233, 0], ["O", "4a", 0.133, 0.43, 0.3602], ["O", "4a", 0.2321, 0.9611, 0.7499]], "relaxed_in": "r²SCAN", "starting_structure": "a calculated one from the Materials Project"}, "ground_state": {"method": "r²SCAN", "program": "our DFT code", "energy_above_hull_meV_per_atom": 20, "magnetic_order": "none"}, "notes_on_the_results": {"notes": ["Aligned by the mean electrostatic potential, HSE06's valence-band top lies 0.71 eV below r²SCAN's, and its conduction-band bottom 0.47 eV above r²SCAN's, whose gap is 4.90 eV with the supercell's settings. These values leave out spin–orbit coupling, which narrows the ground state's gap by 0.05 eV. Unless it is said below, a deep level stays put while those edges move, so its depth changes by that edge's shift.", "With r²SCAN, VASP also relaxed the states that are stable or nearly so in a larger supercell, of 192 atoms whose images lie 14.3 Å apart, and corrected them likewise. That changed their energies by +0.06 eV at +2, −0.09 eV at +1, −0.02 eV at 0, +0.02 eV at −1 and +0.03 eV at −2. The results include those changes, while the structures, the relaxation that follows a capture and any other state's energy are the first cell's. Counting from the valence-band top, the first cell alone gave (0/−2) at 1.19 eV.", "The level (0/−2) takes more than one electron at once, but there the charge −1 lies 0.10 eV higher, so near that a negative U isn't shown. It isn't known whether the defect can turn positive.", "At a charge of −2, it has 7 O at 2.06 to 2.48 Å, where Hf had 7 O at 2.03 to 2.24 Å. At a charge of 0, it has 7 O at 1.97 to 2.40 Å, where Hf had 7 O at 2.03 to 2.24 Å, and lies 0.3 Å off the site, and one O atom has moved 0.9 Å off its site.", "At a charge of 0 the defect can capture an electron from the conduction-band bottom, which frees 4.78 eV. The atoms then move, by 5.5 amu^½ Å in mass-weighted distance, and give 3.93 eV to phonons, so the emission peaks at 0.85 eV. Of that relaxation, 0.31 eV is the correction for the cell's size, mostly for the ions' polarisation beyond it. The motion and its forces are only those within the cell. By the forces that set off that motion, the phonons' mean energy is 68 meV, and so the Huang–Rhys factor is 58. That makes the band 1.21 eV wide at half its height in the cold, and 1.31 eV at 300 K. The two states' parabolas cross 0.05 eV up, which is the classical barrier to capture without light. Any error in HSE06's gap passes into these energies. This capture is at the level (0/−1), 1.31 eV above the valence-band top and 4.78 eV below the conduction-band bottom. That isn't among the levels above, since the state at a charge of −1 seems to miss being stable by 0.10 eV (which isn't settled) where it comes nearest. In that state, with one unpaired electron and 61% of the atoms' spin on one O, it has 7 O at 2.07 to 2.52 Å, where Hf had 7 O at 2.03 to 2.24 Å. Stiff modes rule the phonons' mean energy, so the Huang–Rhys factor is a lower bound. By these energies so much of what the capture frees goes to phonons that it would hardly give light, so its peak and width are only for information. The electron is taken from its band's edge, though by this method it first traps itself in this crystal, by 0.36 eV, which would lower the zero-phonon line by as much. In our tests in GaN, this method's emission peaks were 0.15 to 0.9 eV too low.", "This method gives each carrier all of its band edge's move from r²SCAN to HSE06, or none of it, though a carrier may really take a part. Carriers that several atoms near the defect share, or that spread widely only in the larger supercell, are given none, which may leave the calculated state too low at a charge of +2 and −1. Carriers in a wide orbital are given all of it, which raises the calculated state by 0.7 eV at a charge of +2, and may be too much. So the energy at a charge of +2 turns on that, and isn't settled. That leaves the list of stable charges unsettled.", "These further numbers aren't settled. A state at a charge of +1 isn't counted, since a carrier is too loosely held for this method to be trusted on its energy. If it is counted, then by r²SCAN's own states, at +2, +1, 0, −1 and −2, (+1/0) lies 0.03 eV above the valence-band top. A carrier in a wide orbital is counted from its band edge there, and moves with it from r²SCAN to HSE06. The energy of so spread a hole depends on the cell. At its one k-point, the perfect crystal's highest filled level lies 0.10 eV below the valence-band top.", "These numbers aren't settled, and are only for information. The charges that came out stable are 0 and −2. With the Fermi level at the valence-band top, the formation energy came out at 3.37 eV at a charge of +2.", "O₂ is taken as no richer than at 1000 K and 1 bar, and all else is at 0 K. With the Fermi level less than 3.24 eV below the conduction-band bottom its energy is below zero, so it would form until it had pushed the Fermi level back.", "The remaining notes are on the crystal's structure and ground state.", "The crystal lies 20 meV per atom above another structure of this formula, a measured one (COD 1528988) in space group P2_1/c."]}, "run_times": {"this_property": ["Our DFT code, r²SCAN single point (12 atoms, 96 k-points): 13 s on 4 vCPUs (AMD EPYC).", "Our DFT code, HSE06 single point with band energies (12 atoms, 36 k-points, bands at 10 k-points): 60 s on 16 vCPUs (AMD EPYC).", "Our DFT code, r²SCAN single point with band energies (12 atoms, 128 k-points, bands at 4 k-points): 17 s on 4 vCPUs (AMD EPYC).", "Our DFT code, r²SCAN DFPT Γ-point phonons, permittivity and Born charges with their ground state (12 atoms, 96 k-points, further k-points of its own for the field's response): 32 s on 16 vCPUs (AMD EPYC).", "pydefect, finite-size charge corrections, 39 runs: 2 to 4 s each on 4 vCPUs, summing to 1.8 min.", "Its runs, timed or not, include those on the perfect crystal, and any on an element, but not those behind its hull of competing phases."]}}